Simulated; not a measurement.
{"formula": "In7Ga3", "space_group": "P-1", "property": "surface energy and work function", "of": {"face": "(0 1 0)", "termination": "half a plane of Ga, with In at 0.76 Å beneath it as cut"}, "method": {"name": "r²SCAN on a slab", "program": "dft"}, "notes": ["The cut leaves half of one plane on each side, and a face that ends in a whole plane can have very different values.", "The cut breaks 17.7 In–Ga (2.80 to 3.28 Å) and 8.9 In–In (3.04 to 3.10 Å) bonds per nm², for the two new faces together.", "The slab is bare and stoichiometric. A learned potential (PET-OMat) chose its cut and starting positions, from which r²SCAN relaxed it, with its middle held."], "caution": "Some of these results are doubtful; see the notes after them.", "structure": {"cell": {"a": 4.536, "b": 8.454, "c": 7.466, "alpha": 120.41, "beta": 91.09, "gamma": 86.28}, "sites": [["In", "1a", 0, 0, 0], ["In", "2i", 0.1575, 0.6049, 0.4187], ["In", "2i", 0.2267, 0.0983, 0.6586], ["In", "2i", 0.4402, 0.6888, 0.944], ["Ga", "1c", 0, 0.5, 0], ["Ga", "2i", 0.372, 0.1964, 0.3408]], "relaxed_in": "r²SCAN", "starting_structure": "a calculated one from the Alexandria database", "slab": {"atoms": 40, "thickness_A": 14.6, "surface_cell": {"a": 4.54, "b": 14.93, "gamma": 88.9}}}, "values": {"surface_energy_J_per_m2": null, "work_function_eV": null}, "ground_state": {"method": "r²SCAN", "program": "dft", "energy_above_hull_meV_per_atom": 51, "magnetic_order": "none"}, "notes_on_the_results": {"notes": ["More than 3.5 Å below the face, neighbouring atoms move 0.8 Å against each other as the slab relaxes, so it may no longer be a piece of this crystal. So its figures are unreliable, and none is given as a value.", "The remaining notes are on the crystal's structure and ground state.", "The crystal's relaxation moved far from the starting structure."], "on_the_method": {"known_error": "None applies, since it gives no value."}}, "run_times": {"this_property": ["The learned potential PET-OMat, first guess at the structure, which DFT may not use (10 atoms): 6 s on 4 vCPUs (AMD EPYC).", "The learned potential PET-OMat, screening and relaxations of candidate slabs, 3 runs (at most 112 atoms): from 1.9 min (1 face) to 12 min (16 faces) on 16 vCPUs (AMD EPYC), summing to 15 min.", "r²SCAN relaxation in a fixed cell, 5 runs (cell with vacuum): from 44 s (20 atoms, 40 k-points, 9 steps) to 2.3 min (40 atoms, 24 k-points, 10 steps) on 16 vCPUs, summing to 6.0 min.", "r²SCAN single point, 10 runs: from 19 s (10 atoms, 864 k-points) to 1.7 min (40 atoms, 48 k-points, cell with vacuum) on 16 vCPUs, summing to 6.8 min.", "Together these used 7.5 vCPU-hours.", "These runs were for 5 cuts of its faces together."]}}